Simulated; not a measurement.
{"formula": "Pd", "space_group": "P6_3/mmc", "property": "plasma frequency and Fermi velocity", "method": {"name": "r²SCAN", "program": "The DFT code and BoltzTraP2 26.3.1", "known_error": "In our tests on 28 metals, its plasma frequencies missed the measured ones by 13% in the median and were mostly too high, most of all in the magnets Fe and FeSn, at 1.7 and 2.6 times the measured."}, "notes": ["BoltzTraP2 interpolated the bands from 648 irreducible k-points. The sums over the Fermi surface are at 300 K, without spin–orbit coupling. The plasma frequency is Drude's, unscreened. All electrons are taken to have one mean free path λ, which isn't calculated. Correlations that make electrons heavier are left out.", "These are the figures of the magnetic order that is given, and can change much with that order."], "caution": "The crystal's structure or ground state is in some doubt; see the notes after the results.", "structure": {"cell": {"a": 2.76, "c": 9.095}, "sites": [["Pd", "2a", 0, 0, 0], ["Pd", "2c", "1/3", "2/3", 0.25]], "relaxed_in": "r²SCAN", "starting_structure": "a calculated one from the Open Quantum Materials Database"}, "values": {"plasma_frequency_eV": 6.05, "rms_fermi_velocity_1e5_m_per_s": 3.94, "resistivity_times_mean_free_path_1e-16_ohm_m2": 6.85, "lowest_plasma_frequency_eV": 5.42, "highest_plasma_frequency_eV": 6.34, "resistivity_times_mean_free_path_along_best_axis_1e-16_ohm_m2": 6.32, "resistivity_times_mean_free_path_along_worst_axis_1e-16_ohm_m2": 8.22, "spin_polarisation_of_current_percent": 3}, "measured": ["Measured on Pd (Fm-3m): plasma energy 5.67 eV (from infrared Drude fit, optical).", "Measured on Pd (Fm-3m): plasma energy 6.5 eV (crystalline, Drude range up to 0.16 eV, damping 0.16 eV, optical).", "Measured on Pd (Fm-3m): plasma energy 5.5 eV."], "ground_state": {"method": "r²SCAN", "program": "dft", "energy_above_hull_meV_per_atom": 14, "magnetic_order": "ferromagnetic"}, "notes_on_the_results": {"notes": ["The plasma frequency is 6.34 eV in the ab plane and 5.42 along c, with a root mean square of 6.05.", "The resistivity times λ is 6.32 × 10⁻¹⁶ Ω m² in the ab plane and 8.22 along c, with a harmonic mean of 6.85.", "The mean plasma frequency is 4.34 eV for the majority spin and 4.21 eV for the minority spin, which add in squares. In these sums the two spins have 0.11 and 1.24 states per eV and atom, with root-mean-square velocities of 9.83 and 2.87 × 10⁵ m/s. With one relaxation time, the current's spin polarisation is 3%, in favour of the majority spin.", "The remaining notes are on the crystal's structure and ground state.", "Another structure of this formula, a measured one (COD 9008478) in space group Fm-3m, lies 14 meV per atom below the crystal.", "DFT often gives a metal weak moments that the real one lacks, so this one's may not be real."]}, "run_times": {"this_property": ["r²SCAN single point with band energies (4 atoms, 4,608 k-points, bands at 99 k-points, spin-polarised): 26 s on 4 vCPUs (AMD EPYC).", "r²SCAN single point with band energies, 4 runs (4 atoms, 4,608 k-points, spin-polarised): from 10 s (bands at 305 k-points) to 17 s (bands at 648 k-points) on 16 vCPUs (AMD EPYC), summing to 51 s.", "BoltzTraP2, band interpolation and Boltzmann transport, 3 runs (4 atoms, 22 bands): from 41 s (99 irreducible k-points) to 47 s (648 irreducible k-points) on 4 vCPUs (Intel Xeon), summing to 2.1 min.", "Together these used 24 vCPU-minutes."]}}